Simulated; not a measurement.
{"material": "PtAl₂ on GaAs(110)", "family": "metallic compounds on III–V and II–VI semiconductors", "design": {"semiconductor": "GaAs", "face": "(110)", "contact": "PtAl2"}, "name": "PtAl₂ on GaAs(110)", "semiconductor": "GaAs", "semiconductor_face": "(110)", "contact": "PtAl2", "contact_structure": "relaxed from COD 9009032", "contact_space_group": "Fm-3m", "spin": "none, so any magnetic order is left out", "terminating_element": null, "segregated_element": null, "method": "Periodic cells of alternating semiconductor and contact, each with two interfaces and its own orientation of the contact, which takes the strain. The learned potential PET-MAD chose each cell's endings and arrangement. Our DFT code then relaxed all but the semiconductor's middle in r²SCAN (PAW, 480 eV). A barrier joins r²SCAN's Fermi level to the bulk's HSE06 band edges through the electrostatic potential in that middle, with spin–orbit coupling in the valence edge. It and the interface energy are means of the cell's two interfaces. The interface energy is against the bulk semiconductor and the strained contact, whose strain energy is the learned potential's, at the chemical potentials given, which are in the middle of any range that is left free, and against the pure element for any added atoms. That with no reservoir has each cell at the potentials that favour it least, of those that the two crystals allow. A relaxation has settled once its forces are under 0.12 eV/Å and the next step promises under 0.03 eV, or once they are under 0.35 eV/Å and two steps have gained under 0.03 eV.", "check_against_measurements": {"summary": "This method failed its comparison with measurements on such contacts. Against 47 published barriers of cleanly laid contacts on III–V crystals, nearly all pure metals and two on an antimony-covered face, it was 0.30 eV off (root mean square), and 0.19 eV too low on average. The difference between two contacts on one crystal was 0.22 eV off, which is worse than the 0.17 eV of predicting none, though the difference between two semiconductors under one metal did beat that. These compounds, the ordered alloys and interface energies are unchecked. So these values are this method's, and aren't known to be a real contact's.", "properties": {}}, "notes": ["arsenic's chemical potential is against its layers as r²SCAN relaxed them, which lie much further apart than in grey arsenic", "every interface is clean and at 0 K; the search lets the outer 3 to 4 Å of each crystal mix, which for a reactive metal can take up most or all of the contact, as that may be only 11 Å thick", "the search is short and can miss the lowest arrangement, and the barriers have no image lowering or band bending", "the k-mesh is shifted to leave out the zone's centre, so states at a band's very edge aren't sampled; a negative barrier means that the Fermi level lies in the band, and its size is rough", "VASP supplied the band edges' small steps from the k-mesh to the true extrema, and the spin–orbit shift"], "electron_barrier_eV": 0.6, "hole_barrier_eV": 0.63, "hse06_band_gap_eV": 1.23, "interface_energy_J_per_m2": 0.94, "interface_energy_with_no_reservoir_J_per_m2": 1.07, "values_are": "means over the cells", "cells_without_a_result": 0, "barrier_standard_error_eV": 0.08, "barrier_standard_error_is": "from the 0.14 eV by which such a contact's cells usually scatter", "chemical_potentials_against_the_elements_eV": {"Ga": -0.45, "As": -0.45, "Pt": -1.45, "Al": -0.73}, "cells": [{"contact_face": "(110)", "contact_strains_percent": [-4.0, -4.0], "area_angstrom2": 45.5, "formula": "Al28As26Ga26Pt14", "electron_barrier_eV": 0.57, "hole_barrier_eV": 0.65, "interface_energy_J_per_m2": 0.68, "k_mesh": [4, 4, 1], "largest_force_eV_per_angstrom": 0.049, "relaxation_settled": true, "thickest_mixed_layer_angstrom": 0.0, "contact_atoms": 42, "contact_atoms_over_3.6_angstrom_from_the_semiconductors": 30, "structure_from_the_learned_potential": {"lattice_angstrom": [[4.01, 5.671, 0.0], [-4.01, 5.671, 0.0], [-0.014, -5.659, 41.376]], "species": ["Al", "Al", "Al", "Al", "Pt", "Pt", "Pt", "Pt", "Al", "Al", "Al", "Al", "Ga", "Ga", "As", "As", "As", "As", "Ga", "Ga", "Ga", "Ga", "As", "As", "Ga", "As", "Ga", "As", "Ga", "As", "Ga", "As", "Ga", "As", "Ga", "As", "Ga", "As", "Ga", "As", "Ga", "As", "Ga", "As", "Ga", "As", "Ga", "As", "Ga", "As", "Ga", "As", "As", "As", "Ga", "Ga", "Ga", "Ga", "As", "As", "As", "As", "Ga", "Ga", "Al", "Al", "Al", "Al", "Pt", "Pt", "Pt", "Pt", "Al", "Al", "Al", "Al", "Al", "Al", "Al", "Al", "Pt", "Pt", "Al", "Al", "Al", "Al", "Pt", "Pt", "Al", "Al", "Al", "Al", "Pt", "Pt"], "cartesian_positions_angstrom": [[2.008, 8.304, -16.428], [-2.002, 8.304, -16.428], [2.007, 5.581, -16.31], [-2.003, 5.581, -16.31], [0.002, 9.763, -16.317], [0.002, 4.092, -16.317], [2.008, 7.071, -14.242], [-2.001, 7.071, -14.242], [0.005, 8.46, -14.194], [0.005, 2.789, -14.194], [0.004, 11.258, -14.215], [0.004, 5.588, -14.215], [2.012, 8.428, -12.092], [-1.998, 8.428, -12.092], [0.008, 4.296, -12.03], [0.008, 9.966, -12.03], [2.01, 7.097, -10.035], [-2.0, 7.098, -10.035], [0.004, 11.374, -9.996], [0.004, 5.703, -9.995], [2.008, 8.5, -8.017], [-2.002, 8.5, -8.017], [0.003, 9.914, -8.026], [0.003, 4.244, -8.026], [0.0, 0.0, -6.015], [-2.005, 7.088, -6.015], [0.0, 5.671, -6.015], [2.005, 7.088, -6.015], [2.005, 2.835, -4.01], [0.0, 9.924, -4.01], [-2.005, 2.835, -4.01], [0.0, 4.253, -4.01], [-4.01, 5.671, -2.005], [-2.005, 7.088, -2.005], [0.0, 5.671, -2.005], [2.005, 7.088, -2.005], [2.005, 2.835, 0.0], [0.0, 9.924, 0.0], [-2.005, 2.835, 0.0], [0.0, 4.253, 0.0], [0.0, 0.0, 2.005], [-2.005, 7.088, 2.005], [0.0, 5.671, 2.005], [2.005, 7.088, 2.005], [-2.005, 8.506, 4.01], [0.0, 9.924, 4.01], [-2.005, 2.835, 4.01], [0.0, 4.253, 4.01], [0.0, 0.0, 6.015], [-2.005, 7.088, 6.015], [0.0, 5.671, 6.015], [2.005, 7.088, 6.015], [-0.002, 4.243, 8.024], [-0.002, 9.913, 8.024], [-2.007, 8.499, 8.017], [2.002, 8.499, 8.017], [-0.004, 5.7, 9.994], [-0.004, 11.371, 9.994], [-2.008, 7.096, 10.036], [2.001, 7.096, 10.036], [-0.004, 4.294, 12.035], [-0.004, 9.965, 12.034], [2.001, 8.425, 12.093], [-2.009, 8.425, 12.093], [-0.008, 11.256, 14.213], [-0.008, 5.585, 14.213], [-0.007, 8.458, 14.197], [-0.007, 2.787, 14.197], [1.997, 7.069, 14.241], [-2.013, 7.069, 14.241], [-0.01, 9.765, 16.322], [-0.01, 4.094, 16.322], [1.995, 5.583, 16.308], [-2.015, 5.583, 16.308], [1.995, 8.306, 16.424], [-2.014, 8.306, 16.424], [-0.011, 11.094, 18.509], [-0.011, 5.423, 18.509], [-0.011, 2.714, 18.515], [-0.011, 8.384, 18.515], [-2.016, 6.896, 18.531], [1.994, 6.896, 18.531], [-2.016, 8.257, 20.686], [1.993, 8.257, 20.686], [1.993, 5.537, 20.689], [-2.017, 5.537, 20.689], [-0.012, 9.733, 20.691], [-0.012, 4.062, 20.691], [-0.012, 11.099, 22.864], [-0.012, 5.428, 22.864], [-0.012, 2.718, 22.862], [-0.012, 8.389, 22.862], [-2.017, 6.901, 22.849], [1.993, 6.901, 22.849]]}, "structure_relaxed_in_r2scan": {"lattice_angstrom": [[4.01, 5.671, 0.0], [-4.01, 5.671, 0.0], [-0.015, -5.625, 41.373]], "species": ["Al", "Al", "Al", "Al", "Pt", "Pt", "Pt", "Pt", "Al", "Al", "Al", "Al", "Ga", "Ga", "As", "As", "As", "As", "Ga", "Ga", "Ga", "Ga", "As", "As", "Ga", "As", "Ga", "As", "Ga", "As", "Ga", "As", "Ga", "As", "Ga", "As", "Ga", "As", "Ga", "As", "Ga", "As", "Ga", "As", "Ga", "As", "Ga", "As", "Ga", "As", "Ga", "As", "As", "As", "Ga", "Ga", "Ga", "Ga", "As", "As", "As", "As", "Ga", "Ga", "Al", "Al", "Al", "Al", "Pt", "Pt", "Pt", "Pt", "Al", "Al", "Al", "Al", "Al", "Al", "Al", "Al", "Pt", "Pt", "Al", "Al", "Al", "Al", "Pt", "Pt", "Al", "Al", "Al", "Al", "Pt", "Pt"], "cartesian_positions_angstrom": [[2.007, 8.236, -16.436], [-2.003, 8.236, -16.436], [2.007, 5.549, -16.286], [-2.003, 5.549, -16.286], [0.002, 9.698, -16.301], [0.002, 4.028, -16.301], [2.007, 7.039, -14.22], [-2.002, 7.039, -14.22], [0.003, 8.418, -14.169], [0.003, 2.747, -14.169], [0.003, 11.224, -14.235], [0.003, 5.554, -14.235], [2.007, 8.448, -12.102], [-2.002, 8.448, -12.102], [0.003, 4.323, -12.016], [0.003, 9.993, -12.016], [2.007, 7.128, -10.028], [-2.003, 7.128, -10.028], [0.002, 11.396, -9.988], [0.002, 5.726, -9.988], [2.006, 8.514, -8.015], [-2.003, 8.514, -8.015], [0.001, 9.934, -8.018], [0.001, 4.263, -8.018], [0.0, 0.0, -6.015], [-2.005, 7.088, -6.015], [0.0, 5.671, -6.015], [2.005, 7.088, -6.015], [2.005, 2.835, -4.01], [0.0, 9.924, -4.01], [-2.005, 2.835, -4.01], [0.0, 4.253, -4.01], [-4.01, 5.671, -2.005], [-2.005, 7.088, -2.005], [0.0, 5.671, -2.005], [2.005, 7.088, -2.005], [2.005, 2.835, 0.0], [0.0, 9.924, 0.0], [-2.005, 2.835, 0.0], [0.0, 4.253, 0.0], [0.0, 0.0, 2.005], [-2.005, 7.088, 2.005], [0.0, 5.671, 2.005], [2.005, 7.088, 2.005], [-2.005, 8.506, 4.01], [0.0, 9.924, 4.01], [-2.005, 2.835, 4.01], [0.0, 4.253, 4.01], [0.0, 0.0, 6.015], [-2.005, 7.088, 6.015], [0.0, 5.671, 6.015], [2.005, 7.088, 6.015], [-0.002, 4.264, 8.02], [-0.002, 9.934, 8.02], [-2.007, 8.513, 8.017], [2.002, 8.513, 8.017], [-0.004, 5.726, 9.991], [-0.004, 11.397, 9.991], [-2.009, 7.129, 10.032], [2.001, 7.129, 10.032], [-0.006, 4.328, 12.023], [-0.006, 9.998, 12.023], [1.998, 8.452, 12.108], [-2.011, 8.452, 12.108], [-0.008, 11.235, 14.241], [-0.008, 5.564, 14.241], [-0.008, 8.428, 14.18], [-0.008, 2.758, 14.18], [1.996, 7.05, 14.228], [-2.013, 7.05, 14.228], [-0.01, 9.717, 16.31], [-0.01, 4.046, 16.31], [1.995, 5.567, 16.298], [-2.015, 5.567, 16.298], [1.995, 8.254, 16.442], [-2.015, 8.254, 16.442], [-0.011, 11.06, 18.491], [-0.011, 5.389, 18.491], [-0.011, 2.699, 18.534], [-0.011, 8.37, 18.534], [-2.016, 6.866, 18.536], [1.994, 6.866, 18.536], [-2.017, 8.231, 20.688], [1.993, 8.231, 20.688], [1.993, 5.523, 20.695], [-2.017, 5.523, 20.695], [-0.012, 9.731, 20.691], [-0.012, 4.061, 20.691], [-0.013, 11.073, 22.885], [-0.013, 5.403, 22.885], [-0.013, 2.713, 22.854], [-0.013, 8.383, 22.854], [-2.018, 6.881, 22.847], [1.992, 6.881, 22.847]]}}, {"contact_face": "(100)", "contact_strains_percent": [1.9, -4.0], "area_angstrom2": 68.2, "formula": "Al32As38Ga37Pt18", "electron_barrier_eV": 0.6, "hole_barrier_eV": 0.62, "interface_energy_J_per_m2": 1.1, "rough_electron_barriers_at_the_semiconductors_upper_and_lower_faces_from_the_field_in_its_middle_eV": [0.44, 0.77], "k_mesh": [6, 2, 1], "largest_force_eV_per_angstrom": 0.063, "relaxation_settled": true, "thickest_mixed_layer_angstrom": 0.3, "contact_atoms": 50, "contact_atoms_over_3.6_angstrom_from_the_semiconductors": 29, "structure_from_the_learned_potential": {"lattice_angstrom": [[0.0, 5.671, 0.0], [-12.029, 0.0, 0.0], [-4.47, -1.074, 37.828]], "species": ["Pt", "Pt", "Pt", "Pt", "Al", "Al", "Al", "Al", "Al", "Al", "Al", "Al", "Pt", "Pt", "Pt", "Pt", "Ga", "Ga", "As", "As", "Ga", "As", "As", "As", "As", "Ga", "Ga", "Ga", "Ga", "Ga", "Ga", "As", "As", "As", "Ga", "As", "Ga", "As", "Ga", "As", "Ga", "As", "Ga", "As", "Ga", "As", "Ga", "As", "Ga", "As", "Ga", "As", "Ga", "As", "Ga", "As", "Ga", "As", "Ga", "As", "Ga", "As", "Ga", "As", "Ga", "As", "Ga", "As", "Ga", "As", "Ga", "As", "Ga", "As", "Ga", "As", "As", "As", "As", "Ga", "Ga", "Ga", "Ga", "Ga", "As", "As", "Ga", "As", "Ga", "Pt", "As", "Pt", "As", "Al", "Al", "Al", "Al", "Al", "Al", "Al", "Al", "Pt", "Pt", "Pt", "Pt", "Al", "Al", "Al", "Al", "Al", "Al", "Al", "Al", "Pt", "Pt", "Pt", "Pt", "Al", "Al", "Al", "Al", "Al", "Al", "Al", "Al"], "cartesian_positions_angstrom": [[-3.636, 3.478, -16.704], [-0.62, 0.632, -16.637], [-9.628, 3.524, -16.593], [-6.678, 0.716, -16.62], [-5.135, 4.92, -15.279], [-11.157, 4.932, -15.133], [-11.142, 2.064, -15.136], [-5.137, 2.107, -15.142], [-2.142, 4.856, -15.149], [-8.174, 5.003, -15.098], [-2.193, 1.999, -15.145], [-8.124, 2.152, -14.978], [-0.671, 3.435, -13.751], [-3.728, 0.582, -13.711], [-6.524, 3.661, -13.672], [-9.725, 0.677, -13.612], [-2.483, 2.465, -12.315], [-5.305, 1.992, -12.289], [-11.376, 4.843, -12.264], [-8.348, 4.62, -12.241], [-9.978, 2.706, -12.112], [-4.202, 4.365, -12.117], [-2.069, 1.366, -10.107], [-5.99, 1.362, -10.022], [-10.013, 1.551, -9.939], [-8.06, 5.731, -10.035], [-11.988, 5.775, -10.021], [-4.056, 5.537, -9.94], [-1.984, 2.777, -8.07], [-6.021, 2.832, -8.034], [-10.021, 2.915, -7.954], [-0.019, 4.275, -8.057], [-8.004, 4.282, -8.038], [-3.989, 4.173, -7.958], [0.0, 0.0, -6.015], [-2.005, 1.418, -6.015], [-8.019, 0.0, -6.015], [-10.024, 1.418, -6.015], [-4.01, 0.0, -6.015], [-6.015, 1.418, -6.015], [-10.024, 2.835, -4.01], [0.0, 4.253, -4.01], [-6.015, 2.835, -4.01], [-8.019, 4.253, -4.01], [-2.005, 2.835, -4.01], [-4.01, 4.253, -4.01], [-8.019, 0.0, -2.005], [-10.024, 1.418, -2.005], [-4.01, 0.0, -2.005], [-6.015, 1.418, -2.005], [0.0, 0.0, -2.005], [-2.005, 1.418, -2.005], [-6.015, 2.835, 0.0], [-8.019, 4.253, 0.0], [-2.005, 2.835, 0.0], [-4.01, 4.253, 0.0], [-10.024, 2.835, 0.0], [-12.029, 4.253, 0.0], [-4.01, 0.0, 2.005], [-6.015, 1.418, 2.005], [0.0, 0.0, 2.005], [-2.005, 1.418, 2.005], [-8.019, 0.0, 2.005], [-10.024, 1.418, 2.005], [-2.005, 2.835, 4.01], [-4.01, 4.253, 4.01], [-10.024, 2.835, 4.01], [-12.029, 4.253, 4.01], [-6.015, 2.835, 4.01], [-8.019, 4.253, 4.01], [0.0, 0.0, 6.015], [-2.005, 1.418, 6.015], [-8.019, 0.0, 6.015], [-10.024, 1.418, 6.015], [-4.01, 0.0, 6.015], [-6.015, 1.418, 6.015], [0.001, 4.224, 7.989], [-4.016, 4.313, 8.074], [-8.016, 4.247, 8.095], [-2.05, 2.928, 7.866], [-5.966, 2.848, 8.04], [-10.044, 2.792, 8.063], [-0.092, 5.726, 9.929], [-8.072, 5.809, 10.029], [-5.858, 1.336, 10.049], [-2.009, 1.534, 9.893], [-3.861, 5.503, 10.254], [-10.127, 1.478, 10.151], [-0.965, 3.387, 11.06], [-2.074, 5.379, 12.044], [-5.278, 2.431, 12.18], [-11.023, 2.436, 12.282], [-8.133, 5.108, 12.356], [-3.468, 3.952, 13.54], [-3.586, 1.019, 13.604], [-0.548, 3.915, 13.689], [-0.565, 1.059, 13.645], [-9.612, 1.008, 13.754], [-9.701, 3.774, 13.843], [-6.626, 3.787, 13.79], [-6.628, 0.957, 13.797], [-5.046, 5.201, 15.092], [-2.141, 2.477, 15.09], [-8.09, 2.395, 15.242], [-11.136, 5.308, 15.22], [-6.568, 3.829, 16.708], [-3.594, 1.004, 16.622], [-0.629, 3.866, 16.662], [-9.623, 1.016, 16.733], [-3.589, 3.845, 16.694], [-0.65, 1.061, 16.661], [-9.615, 3.855, 16.715], [-6.545, 0.963, 16.693], [-8.094, 5.254, 18.2], [-5.058, 2.4, 18.191], [-2.103, 5.285, 18.19], [-11.162, 2.452, 18.189], [-6.57, 0.985, 19.68], [-3.576, 3.838, 19.684], [-0.616, 1.04, 19.699], [-9.642, 3.862, 19.669], [-3.577, 1.011, 19.721], [-0.602, 3.879, 19.697], [-9.644, 1.012, 19.661], [-6.583, 3.823, 19.667]]}, "structure_relaxed_in_r2scan": {"lattice_angstrom": [[0.0, 5.671, 0.0], [-12.029, 0.0, 0.0], [-4.452, -1.06, 37.8]], "species": ["Pt", "Pt", "Pt", "Pt", "Al", "Al", "Al", "Al", "Al", "Al", "Al", "Al", "Pt", "Pt", "Pt", "Pt", "Ga", "Ga", "As", "As", "Ga", "As", "As", "As", "As", "Ga", "Ga", "Ga", "Ga", "Ga", "Ga", "As", "As", "As", "Ga", "As", "Ga", "As", "Ga", "As", "Ga", "As", "Ga", "As", "Ga", "As", "Ga", "As", "Ga", "As", "Ga", "As", "Ga", "As", "Ga", "As", "Ga", "As", "Ga", "As", "Ga", "As", "Ga", "As", "Ga", "As", "Ga", "As", "Ga", "As", "Ga", "As", "Ga", "As", "Ga", "As", "As", "As", "As", "Ga", "Ga", "Ga", "Ga", "Ga", "As", "As", "Ga", "As", "Ga", "Pt", "As", "Pt", "As", "Al", "Al", "Al", "Al", "Al", "Al", "Al", "Al", "Pt", "Pt", "Pt", "Pt", "Al", "Al", "Al", "Al", "Al", "Al", "Al", "Al", "Pt", "Pt", "Pt", "Pt", "Al", "Al", "Al", "Al", "Al", "Al", "Al", "Al"], "cartesian_positions_angstrom": [[-3.655, 3.443, -16.731], [-0.629, 0.65, -16.6], [-9.654, 3.546, -16.517], [-6.696, 0.701, -16.585], [-5.123, 4.892, -15.295], [-11.197, 4.941, -15.096], [-11.168, 2.077, -15.062], [-5.142, 2.089, -15.133], [-2.189, 4.861, -15.187], [-8.175, 5.001, -15.056], [-2.238, 1.989, -15.139], [-8.138, 2.142, -14.944], [-0.766, 3.455, -13.753], [-3.748, 0.548, -13.725], [-6.501, 3.656, -13.683], [-9.724, 0.668, -13.587], [-2.517, 2.39, -12.319], [-5.268, 2.017, -12.272], [-11.379, 4.803, -12.248], [-8.314, 4.61, -12.253], [-9.964, 2.702, -12.114], [-4.151, 4.358, -12.083], [-2.043, 1.381, -10.074], [-5.978, 1.371, -10.008], [-10.002, 1.524, -9.937], [-8.044, 5.718, -10.05], [-11.982, 5.758, -10.031], [-4.029, 5.565, -9.936], [-1.976, 2.793, -8.057], [-6.019, 2.839, -8.032], [-10.016, 2.908, -7.965], [-0.009, 4.278, -8.049], [-8.003, 4.285, -8.04], [-3.986, 4.185, -7.957], [0.0, 0.0, -6.015], [-2.005, 1.418, -6.015], [-8.019, 0.0, -6.015], [-10.024, 1.418, -6.015], [-4.01, 0.0, -6.015], [-6.015, 1.418, -6.015], [-10.024, 2.835, -4.01], [0.0, 4.253, -4.01], [-6.015, 2.835, -4.01], [-8.019, 4.253, -4.01], [-2.005, 2.835, -4.01], [-4.01, 4.253, -4.01], [-8.019, 0.0, -2.005], [-10.024, 1.418, -2.005], [-4.01, 0.0, -2.005], [-6.015, 1.418, -2.005], [0.0, 0.0, -2.005], [-2.005, 1.418, -2.005], [-6.015, 2.835, 0.0], [-8.019, 4.253, 0.0], [-2.005, 2.835, 0.0], [-4.01, 4.253, 0.0], [-10.024, 2.835, 0.0], [-12.029, 4.253, 0.0], [-4.01, 0.0, 2.005], [-6.015, 1.418, 2.005], [0.0, 0.0, 2.005], [-2.005, 1.418, 2.005], [-8.019, 0.0, 2.005], [-10.024, 1.418, 2.005], [-2.005, 2.835, 4.01], [-4.01, 4.253, 4.01], [-10.024, 2.835, 4.01], [-12.029, 4.253, 4.01], [-6.015, 2.835, 4.01], [-8.019, 4.253, 4.01], [0.0, 0.0, 6.015], [-2.005, 1.418, 6.015], [-8.019, 0.0, 6.015], [-10.024, 1.418, 6.015], [-4.01, 0.0, 6.015], [-6.015, 1.418, 6.015], [-0.007, 4.227, 7.977], [-4.016, 4.295, 8.045], [-8.02, 4.25, 8.095], [-2.053, 2.9, 7.887], [-5.977, 2.838, 8.047], [-10.048, 2.794, 8.073], [-0.116, 5.74, 9.92], [-8.061, 5.812, 10.026], [-5.858, 1.3, 10.01], [-2.03, 1.546, 9.949], [-3.876, 5.419, 10.262], [-10.122, 1.468, 10.144], [-0.954, 3.396, 11.063], [-2.078, 5.383, 12.049], [-5.274, 2.396, 12.182], [-11.03, 2.458, 12.276], [-8.118, 5.116, 12.376], [-3.487, 3.98, 13.551], [-3.572, 1.031, 13.63], [-0.56, 3.931, 13.7], [-0.587, 1.079, 13.651], [-9.603, 1.025, 13.771], [-9.693, 3.782, 13.855], [-6.596, 3.795, 13.802], [-6.628, 0.958, 13.807], [-5.04, 5.226, 15.119], [-2.15, 2.511, 15.078], [-8.079, 2.41, 15.252], [-11.136, 5.326, 15.19], [-6.567, 3.845, 16.708], [-3.581, 1.021, 16.623], [-0.625, 3.889, 16.644], [-9.631, 1.023, 16.714], [-3.56, 3.879, 16.705], [-0.656, 1.078, 16.619], [-9.634, 3.865, 16.693], [-6.538, 0.976, 16.7], [-8.109, 5.262, 18.193], [-5.039, 2.432, 18.181], [-2.081, 5.322, 18.216], [-11.185, 2.448, 18.184], [-6.552, 0.993, 19.65], [-3.573, 3.867, 19.677], [-0.624, 1.073, 19.737], [-9.653, 3.859, 19.644], [-3.568, 1.048, 19.734], [-0.611, 3.88, 19.695], [-9.664, 1.005, 19.636], [-6.574, 3.843, 19.656]]}}, {"contact_face": "(110)", "contact_strains_percent": [-4.0, -4.0], "area_angstrom2": 68.2, "formula": "Al42As39Ga39Pt21", "electron_barrier_eV": 0.62, "hole_barrier_eV": 0.61, "interface_energy_J_per_m2": 1.03, "k_mesh": [4, 4, 1], "largest_force_eV_per_angstrom": 0.051, "relaxation_settled": true, "thickest_mixed_layer_angstrom": 0.0, "contact_atoms": 63, "contact_atoms_over_3.6_angstrom_from_the_semiconductors": 45, "structure_from_the_learned_potential": {"lattice_angstrom": [[4.01, 5.671, 0.0], [-8.019, 5.671, 0.0], [-1.351, 3.778, 41.528]], "species": ["Al", "Pt", "Al", "Al", "Al", "Al", "Al", "Pt", "Pt", "Pt", "Al", "Al", "Al", "Pt", "Al", "Pt", "Al", "Al", "As", "Ga", "Ga", "Ga", "As", "As", "As", "As", "As", "Ga", "Ga", "Ga", "Ga", "Ga", "Ga", "As", "As", "As", "Ga", "As", "Ga", "As", "Ga", "As", "Ga", "As", "Ga", "As", "Ga", "As", "Ga", "As", "Ga", "As", "Ga", "As", "Ga", "As", "Ga", "As", "Ga", "As", "Ga", "As", "Ga", "As", "Ga", "As", "Ga", "As", "Ga", "As", "Ga", "As", "Ga", "As", "Ga", "As", "Ga", "As", "As", "As", "As", "Ga", "Ga", "Ga", "Ga", "Ga", "Ga", "As", "As", "As", "As", "As", "Ga", "Ga", "Ga", "As", "Al", "Al", "Pt", "Al", "Pt", "Al", "Al", "Al", "Pt", "Pt", "Pt", "Al", "Al", "Al", "Al", "Al", "Pt", "Al", "Al", "Al", "Al", "Al", "Al", "Al", "Pt", "Pt", "Pt", "Al", "Al", "Al", "Al", "Al", "Al", "Pt", "Pt", "Pt", "Al", "Al", "Al", "Al", "Al", "Al", "Pt", "Pt", "Pt"], "cartesian_positions_angstrom": [[-0.962, 7.659, -16.486], [-5.614, 8.129, -16.482], [-3.525, 6.752, -16.454], [3.146, 4.835, -16.452], [-2.202, 2.94, -16.355], [-6.342, 5.746, -16.432], [0.341, 3.835, -16.347], [-4.242, 4.367, -16.398], [1.064, 6.216, -16.382], [-2.201, 7.276, -14.336], [2.382, 6.641, -14.303], [1.156, 1.9, -14.321], [-4.344, 8.49, -14.334], [-0.946, 3.328, -14.157], [-1.508, 9.667, -14.296], [-3.641, 10.909, -14.283], [-2.93, 4.928, -14.268], [-0.252, 5.787, -14.262], [0.386, 4.487, -12.211], [-2.15, 2.747, -12.085], [-5.798, 8.503, -12.07], [-2.018, 8.204, -12.016], [-4.091, 4.242, -12.034], [-3.805, 9.962, -11.963], [1.992, 7.1, -10.04], [-6.007, 7.143, -10.046], [-2.009, 6.993, -9.948], [-4.063, 5.667, -10.023], [-3.997, 11.405, -10.019], [-0.01, 5.623, -10.036], [-2.008, 2.842, -8.017], [-5.985, 8.516, -8.012], [-2.008, 8.504, -8.005], [-4.022, 4.242, -8.027], [-3.995, 9.947, -8.034], [0.016, 4.231, -8.025], [-4.01, 5.671, -6.015], [-2.005, 7.088, -6.015], [0.0, 0.0, -6.015], [-6.015, 7.088, -6.015], [0.0, 5.671, -6.015], [-2.005, 1.418, -6.015], [-2.005, 8.506, -4.01], [-4.01, 4.253, -4.01], [2.005, 2.835, -4.01], [-4.01, 9.924, -4.01], [-2.005, 2.835, -4.01], [0.0, 4.253, -4.01], [-4.01, 5.671, -2.005], [-2.005, 7.088, -2.005], [0.0, 0.0, -2.005], [-6.015, 7.088, -2.005], [0.0, 5.671, -2.005], [-2.005, 1.418, -2.005], [-2.005, 8.506, 0.0], [-4.01, 4.253, 0.0], [2.005, 2.835, 0.0], [-4.01, 9.924, 0.0], [-2.005, 2.835, 0.0], [0.0, 4.253, 0.0], [-4.01, 5.671, 2.005], [-2.005, 7.088, 2.005], [0.0, 0.0, 2.005], [-6.015, 7.088, 2.005], [0.0, 5.671, 2.005], [-2.005, 1.418, 2.005], [-2.005, 8.506, 4.01], [-4.01, 4.253, 4.01], [2.005, 2.835, 4.01], [-4.01, 9.924, 4.01], [-2.005, 2.835, 4.01], [0.0, 4.253, 4.01], [-4.01, 5.671, 6.015], [-2.005, 7.088, 6.015], [0.0, 0.0, 6.015], [-6.015, 7.088, 6.015], [0.0, 5.671, 6.015], [-2.005, 1.418, 6.015], [0.011, 4.231, 8.025], [-4.0, 9.944, 8.03], [-4.025, 4.242, 8.03], [-2.012, 8.504, 8.004], [-5.99, 8.514, 8.012], [-2.013, 2.84, 8.019], [-0.02, 5.63, 10.032], [-4.004, 11.401, 10.013], [-4.071, 5.665, 10.028], [-2.019, 6.996, 9.95], [-6.016, 7.138, 10.044], [1.987, 7.098, 10.046], [-3.819, 9.954, 11.954], [-4.096, 4.235, 12.043], [-2.025, 8.204, 12.02], [-5.812, 8.497, 12.066], [-2.131, 2.769, 12.074], [0.353, 4.462, 12.196], [-0.253, 5.792, 14.245], [-2.937, 4.932, 14.28], [-3.647, 10.903, 14.273], [-1.509, 9.667, 14.311], [-0.96, 3.33, 14.173], [-4.353, 8.481, 14.323], [2.382, 6.644, 14.303], [1.147, 1.901, 14.313], [-2.204, 7.28, 14.341], [1.052, 6.216, 16.375], [-4.247, 4.372, 16.42], [0.329, 3.834, 16.353], [-6.35, 5.747, 16.418], [-2.214, 2.941, 16.363], [3.134, 4.833, 16.435], [-3.527, 6.755, 16.463], [-5.62, 8.129, 16.476], [-0.973, 7.663, 16.498], [-1.537, 9.583, 18.597], [1.125, 2.011, 18.615], [-0.21, 5.775, 18.568], [-2.988, 4.809, 18.601], [-4.322, 8.584, 18.623], [2.34, 6.691, 18.546], [-3.606, 10.972, 18.599], [-0.935, 3.398, 18.549], [-2.261, 7.191, 18.653], [3.127, 4.847, 20.749], [-2.21, 2.951, 20.73], [-3.547, 6.733, 20.811], [-6.326, 5.75, 20.755], [0.343, 3.857, 20.736], [-0.99, 7.645, 20.807], [1.067, 6.242, 20.73], [-4.267, 4.351, 20.781], [-5.609, 8.133, 20.787], [-0.213, 5.784, 22.9], [-1.546, 9.557, 22.947], [1.126, 2.02, 22.948], [2.353, 6.694, 22.896], [-3.008, 4.8, 22.969], [-4.325, 8.583, 22.953], [-2.27, 7.178, 22.994], [-3.604, 10.968, 22.901], [-0.94, 3.408, 22.907]]}, "structure_relaxed_in_r2scan": {"lattice_angstrom": [[4.01, 5.671, 0.0], [-8.019, 5.671, 0.0], [-1.299, 3.805, 41.518]], "species": ["Al", "Pt", "Al", "Al", "Al", "Al", "Al", "Pt", "Pt", "Pt", "Al", "Al", "Al", "Pt", "Al", "Pt", "Al", "Al", "As", "Ga", "Ga", "Ga", "As", "As", "As", "As", "As", "Ga", "Ga", "Ga", "Ga", "Ga", "Ga", "As", "As", "As", "Ga", "As", "Ga", "As", "Ga", "As", "Ga", "As", "Ga", "As", "Ga", "As", "Ga", "As", "Ga", "As", "Ga", "As", "Ga", "As", "Ga", "As", "Ga", "As", "Ga", "As", "Ga", "As", "Ga", "As", "Ga", "As", "Ga", "As", "Ga", "As", "Ga", "As", "Ga", "As", "Ga", "As", "As", "As", "As", "Ga", "Ga", "Ga", "Ga", "Ga", "Ga", "As", "As", "As", "As", "As", "Ga", "Ga", "Ga", "As", "Al", "Al", "Pt", "Al", "Pt", "Al", "Al", "Al", "Pt", "Pt", "Pt", "Al", "Al", "Al", "Al", "Al", "Pt", "Al", "Al", "Al", "Al", "Al", "Al", "Al", "Pt", "Pt", "Pt", "Al", "Al", "Al", "Al", "Al", "Al", "Pt", "Pt", "Pt", "Al", "Al", "Al", "Al", "Al", "Al", "Pt", "Pt", "Pt"], "cartesian_positions_angstrom": [[-0.985, 7.624, -16.486], [-5.606, 8.148, -16.504], [-3.547, 6.725, -16.435], [3.144, 4.844, -16.438], [-2.213, 2.926, -16.372], [-6.345, 5.753, -16.441], [0.32, 3.833, -16.372], [-4.264, 4.335, -16.396], [1.053, 6.205, -16.379], [-2.208, 7.248, -14.331], [2.358, 6.66, -14.3], [1.168, 1.922, -14.369], [-4.316, 8.516, -14.367], [-0.959, 3.314, -14.206], [-1.543, 9.64, -14.327], [-3.638, 10.94, -14.284], [-2.937, 4.906, -14.309], [-0.246, 5.757, -14.242], [0.294, 4.42, -12.143], [-2.098, 2.761, -12.06], [-5.826, 8.505, -12.086], [-1.996, 8.241, -12.026], [-4.054, 4.27, -12.048], [-3.811, 9.956, -11.953], [2.001, 7.099, -10.01], [-6.002, 7.146, -10.039], [-1.998, 7.024, -9.948], [-4.05, 5.683, -10.028], [-3.994, 11.405, -10.008], [-0.004, 5.643, -10.005], [-2.01, 2.849, -8.01], [-5.987, 8.513, -8.014], [-2.005, 8.512, -8.004], [-4.019, 4.256, -8.025], [-3.997, 9.947, -8.023], [0.017, 4.234, -8.006], [-4.01, 5.671, -6.015], [-2.005, 7.088, -6.015], [0.0, 0.0, -6.015], [-6.015, 7.088, -6.015], [0.0, 5.671, -6.015], [-2.005, 1.418, -6.015], [-2.005, 8.506, -4.01], [-4.01, 4.253, -4.01], [2.005, 2.835, -4.01], [-4.01, 9.924, -4.01], [-2.005, 2.835, -4.01], [0.0, 4.253, -4.01], [-4.01, 5.671, -2.005], [-2.005, 7.088, -2.005], [0.0, 0.0, -2.005], [-6.015, 7.088, -2.005], [0.0, 5.671, -2.005], [-2.005, 1.418, -2.005], [-2.005, 8.506, 0.0], [-4.01, 4.253, 0.0], [2.005, 2.835, 0.0], [-4.01, 9.924, 0.0], [-2.005, 2.835, 0.0], [0.0, 4.253, 0.0], [-4.01, 5.671, 2.005], [-2.005, 7.088, 2.005], [0.0, 0.0, 2.005], [-6.015, 7.088, 2.005], [0.0, 5.671, 2.005], [-2.005, 1.418, 2.005], [-2.005, 8.506, 4.01], [-4.01, 4.253, 4.01], [2.005, 2.835, 4.01], [-4.01, 9.924, 4.01], [-2.005, 2.835, 4.01], [0.0, 4.253, 4.01], [-4.01, 5.671, 6.015], [-2.005, 7.088, 6.015], [0.0, 0.0, 6.015], [-6.015, 7.088, 6.015], [0.0, 5.671, 6.015], [-2.005, 1.418, 6.015], [0.01, 4.234, 8.006], [-4.005, 9.942, 8.02], [-4.025, 4.255, 8.028], [-2.012, 8.51, 8.006], [-5.996, 8.51, 8.013], [-2.017, 2.846, 8.012], [-0.018, 5.648, 10.001], [-4.012, 11.394, 10.006], [-4.064, 5.677, 10.036], [-2.014, 7.022, 9.951], [-6.02, 7.135, 10.033], [1.987, 7.096, 10.012], [-3.838, 9.937, 11.947], [-4.072, 4.265, 12.063], [-2.013, 8.234, 12.037], [-5.859, 8.49, 12.079], [-2.104, 2.772, 12.055], [0.247, 4.395, 12.128], [-0.263, 5.738, 14.234], [-2.943, 4.897, 14.337], [-3.652, 10.926, 14.278], [-1.548, 9.639, 14.349], [-0.978, 3.298, 14.219], [-4.325, 8.501, 14.348], [2.336, 6.647, 14.291], [1.149, 1.909, 14.357], [-2.212, 7.245, 14.347], [1.034, 6.191, 16.377], [-4.271, 4.334, 16.433], [0.306, 3.818, 16.366], [-6.349, 5.754, 16.425], [-2.225, 2.913, 16.388], [3.138, 4.843, 16.437], [-3.544, 6.722, 16.46], [-5.61, 8.142, 16.478], [-0.989, 7.628, 16.498], [-1.543, 9.576, 18.619], [1.124, 2.011, 18.604], [-0.225, 5.759, 18.568], [-2.999, 4.793, 18.6], [-4.324, 8.594, 18.625], [2.323, 6.681, 18.53], [-3.608, 10.981, 18.599], [-0.949, 3.382, 18.56], [-2.281, 7.18, 18.653], [3.13, 4.85, 20.748], [-2.214, 2.948, 20.747], [-3.541, 6.742, 20.825], [-6.325, 5.755, 20.755], [0.334, 3.856, 20.715], [-0.981, 7.662, 20.778], [1.061, 6.234, 20.708], [-4.264, 4.372, 20.794], [-5.61, 8.14, 20.778], [-0.194, 5.795, 22.911], [-1.519, 9.58, 22.958], [1.146, 2.025, 22.949], [2.37, 6.706, 22.854], [-2.988, 4.82, 22.967], [-4.313, 8.593, 22.942], [-2.243, 7.202, 22.968], [-3.594, 10.975, 22.891], [-0.914, 3.421, 22.899]]}}], "notes_on_the_results": {"notes": ["the search could add or remove atoms at the chemical potentials given, as if from a reservoir, and the interface energy includes what that gained; had the two crystals been their only source, with pure elements left over, the same cells would give 1.07 J/m², or less if those elements reacted in turn", "the calculated gap is 0.2 to 0.4 eV narrower than the measured one"]}, "run_times": ["structure search with the learned potential PET-MAD, 3 runs (94 to 141 atoms): 493 to 804 s each on 16 vCPUs (AMD EPYC).", "r²SCAN relaxation in our DFT code, 3 runs (94 to 141 atoms): 122 to 332 s each on 16 vCPUs (AMD EPYC, Intel Xeon).", "r²SCAN single point in our DFT code (94 atoms): 223 s on 16 vCPUs (AMD EPYC).", "r²SCAN single point in our DFT code, 2 runs (125 to 141 atoms): 138 to 201 s each on 16 vCPUs (AMD EPYC)."]}